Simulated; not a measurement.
{"formula": "LaBi", "space_group": "Fm-3m", "property": "Seebeck coefficient against doping and temperature", "of": {"carriers": "electrons"}, "method": {"name": "Boltzmann equation at a constant relaxation time, on r²SCAN's bands with spin–orbit coupling and without rVV10", "program": "The DFT code and BoltzTraP2 26.3.1", "known_error": "In our tests on six undoped semimetals at 300 K, it had the wrong sign in four, and missed the measured coefficients by 9 to 177 μV/K. In later tests with the DFT code on ScAs and WSi₂, whose bands overlap by over 1 eV, it had the right signs, and missed their small coefficients by up to 7 μV/K. Our only test on a doped crystal whose bands overlap by over 0.1 eV in r²SCAN was Cu₃SbSe₄, which is really a semiconductor, and there it missed measured coefficients by up to 340 μV/K."}, "notes": ["BoltzTraP2 interpolated the bands from 462 k-points that symmetry leaves distinct, and misses further points near the edges by about 1 meV.", "Each mass is that of one parabolic band with as many electrons and the same conductivity or Seebeck coefficient. Those are of the electrons alone, and count the undoped crystal's own among them.", "While one sign of carrier conducts, the coefficient depends on how the relaxation time changes with energy, and not on its length. The second set of values has scattering in proportion to the density of states, which in doped crystals missed measurements by more, nearly always falling short, and sometimes had the wrong sign. Among undoped semimetals it had the measured sign in CoSi, NbP, NbAs, TaAs and ScAs, but on r²SCAN's bands not in Fe₂VAl.", "Doping only moves the Fermi level in the static crystal's bands, which is crude at 10²¹ per cm³. Phonon drag and polarons are left out, and whether the crystal can be so doped or so heated isn't calculated."], "caution": "Some of these results are doubtful; see the notes after them.", "values": {"net_doping_per_cm3": [1e+18, 1e+19, 1e+20, 1e+21], "seebeck_coefficient_microvolt_per_K": {"300 K": [-11, -11, -12, -17], "600 K": [-17, -18, -21, -33], "900 K": [-17, -17, -23, -47]}, "seebeck_coefficient_with_scattering_by_density_of_states_microvolt_per_K": {"300 K": [0, 0, -1, -6], "600 K": [0, 0, -2, -11], "900 K": [0, 0, -2, -13]}, "conductivity_over_relaxation_time_1e18_per_ohm_m_s": {"300 K": [54, 54, 56, 83], "600 K": [55, 56, 57, 84], "900 K": [59, 59, 61, 86]}, "undoped_seebeck_coefficient_microvolt_per_K": {"300 K": -11, "600 K": -17, "900 K": -17}, "undoped_seebeck_coefficient_with_scattering_by_density_of_states_microvolt_per_K": {"300 K": 0, "600 K": 0, "900 K": 0}, "undoped_conductivity_over_relaxation_time_1e18_per_ohm_m_s": {"300 K": 54, "600 K": 55, "900 K": 59}, "undoped_carriers_of_each_sign_per_cm3": {"300 K": 2.7e+20, "600 K": 3e+20, "900 K": 3.4e+20}, "fermi_level_above_the_conduction_band_bottom_eV": {"300 K": [0.21, 0.21, 0.23, 0.42], "600 K": [0.2, 0.2, 0.23, 0.42], "900 K": [0.2, 0.2, 0.22, 0.41]}, "conductivity_mass_in_electron_masses": {"300 K": [0.27, 0.27, 0.28, 0.38], "600 K": [0.29, 0.29, 0.3, 0.39], "900 K": [0.31, 0.31, 0.32, 0.4]}, "seebeck_mass_in_electron_masses": {"300 K": [0.66, 0.67, 0.69, 0.84], "600 K": [0.7, 0.7, 0.72, 0.85], "900 K": [0.74, 0.74, 0.75, 0.86]}, "highest_power_factor_over_relaxation_time_1e10_W_per_m_K2_s": {"300 K": 2.4, "600 K": 9.4, "900 K": 19}, "doping_at_that_power_factor_per_cm3": {"300 K": 1e+21, "600 K": 1e+21, "900 K": 1e+21}, "seebeck_coefficient_at_that_power_factor_microvolt_per_K": {"300 K": -17, "600 K": -33, "900 K": -47}, "overlap_of_these_bands_eV": 0.56}, "structure": {"cell": {"a": 6.626}, "sites": [["La", "4a", 0, 0, 0], ["Bi", "4b", 0.5, 0.5, 0.5]], "relaxed_in": "r²SCAN+rVV10", "starting_structure": "a calculated one from the Materials Project"}, "ground_state": {"method": "r²SCAN+rVV10", "program": "dft", "energy_above_hull_meV_per_atom": 0, "magnetic_order": "none"}, "notes_on_the_results": {"notes": ["The undoped crystal's own electrons and holes change the coefficient by 10 μV/K or more up to 10²⁰ per cm³ at 300 K, up to 10²¹ at 600 K and up to 10²¹ at 900 K, and the second set's often at heavier doping and lower temperature too. Those values hang on the overlap, and on giving electrons and holes the same relaxation time. r²SCAN can close a real gap. HSE06 gives these bands no gap.", "The bands have an overlap of 0.56 eV, against an overlap of 0.21 eV without spin–orbit coupling. A narrow gap or an overlap can change much with the method, and these results with it. r²SCAN puts empty f bands too low and filled ones too high, so these results would be unreliable if the narrow f bands of La lay near a band edge, which this calculation doesn't tell.", "Within 0.3 eV of their bottom, the conduction bands have minima at a point near k = (0.81, 0, 0) (6 valleys). Here k is in the reciprocal axes of the conventional cell. Valleys with a barrier of under 15 meV between them count as one.", "If the real crystal has a gap, even HSE06 may leave it too narrow or closed, since the structure was relaxed without one, which can move the bonds that set it.", "The undoped values hang on the overlap, and the coefficient above all on the assumption that electrons and holes have the same relaxation time.", "The highest power factor is sought among the dopings of 10¹⁷ to 10²¹ per cm³ that give the coefficient the carriers' own sign, and leave the Fermi level within 0.5 eV of the overlap. At 300, 600 and 900 K it is still rising at one of those limits. At 300, 600 and 900 K its coefficient is under 100 μV/K in size, so the carriers' own conduction of heat would leave a poor thermoelectric.", "The remaining notes are on the crystal's structure and ground state.", "Spin–orbit coupling takes the ground state's density of states at the Fermi level from 0.08 to 0.16 per eV per atom."]}, "run_times": {"this_property": ["r²SCAN single point, 2 runs (2 atoms): 4 s (5×5×5 k-mesh) and 7 s (14×14×14 k-mesh) on 4 vCPUs (AMD EPYC).", "r²SCAN single point with band energies, 3 runs (2 atoms, 9×9×9 k-mesh): from 5 s (bands at 5 k-points) to 8 s (bands at 332 k-points) on 4 vCPUs (AMD EPYC), summing to 20 s.", "r²SCAN+SOC single point with band energies, 4 runs (2 atoms, 9×9×9 k-mesh): from 10 s (bands at 29 k-points) to 20 s (bands at 204 k-points) on 4 vCPUs (AMD EPYC), summing to 62 s.", "BoltzTraP2, band interpolation and Boltzmann transport (2 atoms, 5 bands, 462 irreducible k-points): 27 s on 4 vCPUs (AMD EPYC).", "BoltzTraP2, band interpolation and search for valleys (2 atoms, 5 bands, 462 irreducible k-points): 26 s on 4 vCPUs (AMD EPYC).", "Together these used 9.7 vCPU-minutes."]}}